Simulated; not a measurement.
{"formula": "Mn2NiPt5", "space_group": "Pbam", "property": "a calculation that gave no result", "of": {"calculation": "magnetocrystalline anisotropy", "settings": {"functional": "r2SCAN", "self-consistent": false}}, "method": {"name": "magnetocrystalline anisotropy, for the crystal as relaxed in r²SCAN", "program": "dft"}, "notes": ["The remaining notes are on the crystal's structure and ground state.", "r²SCAN can give a metal moments that are too large, or that the real one lacks, and can choose the wrong order."], "structure": {"cell": {"a": 5.454, "b": 10.899, "c": 3.88}, "sites": [["Mn", "4g", 0.2432, 0.3746, 0], ["Ni", "2b", 0, 0, 0.5], ["Pt", "2d", 0, 0.5, 0.5], ["Pt", "4g", 0.2365, 0.119, 0], ["Pt", "4h", 0.0117, 0.7545, 0.5]], "relaxed_in": "r²SCAN", "starting_structure": "a calculated one from the Alexandria database"}, "ground_state": {"method": "r²SCAN", "program": "dft", "energy_above_hull_meV_per_atom": 1, "magnetic_order": "ferromagnetic"}, "notes_on_the_results": {"notes": ["The anisotropy is not settled, since the spins' response to spin–orbit coupling comes out unstable. An unstable response may be the method's fault, or the calculated collinear order may be no minimum."]}, "run_times": {"this_calculation": ["r²SCAN single point with force-theorem magnetic anisotropy, stopped by an error, 3 runs (16 atoms, 216 k-points, spin-polarised): 90 s to 4.3 min each on 16 vCPUs (AMD EPYC), summing to 7.4 min."]}}